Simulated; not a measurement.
{"formula": "KNaCoO3", "space_group": "C2/c", "property": "Bader charges", "method": {"name": "r²SCAN+U (U = 2.3 eV on Co), with Bader's analysis of the density", "program": "our DFT code", "known_error": "In our tests on over 100 crystals, our DFT code's and VASP's mean charges of an element differed by 0.01 e in the median, and by about 0.3 e at most, in perchlorates, where our DFT code's match a calculation with all the electrons."}, "notes": ["A Bader charge is not an oxidation state: in a salt it's usually smaller, and in an alloy it also counts how the atoms share the space.", "Our own script averages the atoms' charges, and gives any maximum of the density on a bond between two like atoms of a non-metal or metalloid to those atoms.", "The remaining notes are on the crystal's structure and ground state.", "In our tests on oxides, the gap in r²SCAN with a U missed measured ones by 0.5 eV on average, and was about as often too wide as too narrow.", "r²SCAN+U can choose the wrong magnetic order, or give one to a crystal that really has none."], "values": {"mean_charges_e": {"K": 0.84, "Na": 0.87, "Co": 1.65, "O": -1.12}, "mean_basin_volumes_Å3": {"K": 18.1, "Na": 8.2, "Co": 8.3, "O": 15.1}}, "structure": {"cell": {"a": 5.596, "b": 10.947, "c": 5.274, "beta": 98.64}, "sites": [["K", "4e", 0, 0.2444, 0.25], ["Na", "4e", 0, 0.9224, 0.25], ["Co", "4e", 0, 0.5558, 0.25], ["O", "4e", 0, 0.7138, 0.25], ["O", "8f", 0.2076, 0.4629, 0.5036]], "relaxed_in": "r²SCAN+U (U = 2.3 eV on Co)", "starting_structure": "a calculated one from the Alexandria database"}, "ground_state": {"method": "r²SCAN+U", "program": "our DFT code", "energy_above_hull_meV_per_atom": 31, "magnetic_order": "antiferromagnetic"}, "run_times": {"this_property": ["Our DFT code, r²SCAN+U single point with Bader charges (12 atoms, 270 k-points, spin-polarised): 68 s on 16 vCPUs (Intel Xeon)."]}}